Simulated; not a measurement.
{"material": "Zn(0001) on CoSi₂(111) (fluorite structure)", "family": "metal films on silicides and a germanide", "design": {"metal": "Zn(0001)", "substrate": "CoSi2(111)"}, "interface": "Zn(0001) on CoSi₂(111) (fluorite structure)", "metal_structure": "hcp", "model": "A clean film on a clean face, at 0 K. It is strained to a common cell with at least six of its atoms to a layer, and never to a smaller one or a multiple of that, even where the two lattices match, so it usually meets the face at many different sites. The work of adhesion is the work to part them, or twice the metal's surface energy if that is less. The contact angle follows from it by the Young–Dupré equation.", "method": "r²SCAN+rVV10 with PAW at 450 eV, in the DFT code. The learned potential PET-MAD searched for the face's reconstruction and the film's placing, and DFT relaxed the lowest that it found, with the ceramic's lower half held and the film's outer layers rigid. There is no dipole correction. Each material's crystal and surface energy, and an insulator's band edges, were calculated once beforehand, and aren't among this design's timed runs.", "check_against_measurements": {"summary": "No measurement of wetting was found for these crystals, so the values are unchecked. On insulating oxides and halides, the same method's changes were 0.73 J/m² off, against 0.84 for predicting none.", "properties": {}}, "known_limit": "The work to part is the strained film's, while the metal's surface energy is the unstrained one. The contact angle, the cap on the work of adhesion and any interface energy therefore mix the two, and may be biased where the strain changes the film's area by over 5%, as it does in this cell. The size of that bias wasn't calculated.", "work_of_adhesion_J_per_m2": 1.15, "work_to_part_J_per_m2": 1.88, "work_to_part_before_sides_relax_J_per_m2": 2.58, "work_to_part_by_PET_MAD_J_per_m2": 1.39, "given_back_as_sides_relax_J_per_m2": {"film": 0.63, "ceramic": 0.07}, "contact_angle_degrees": 0, "metal_surface_energy_J_per_m2": 0.58, "ceramic_surface_energy_mean_of_both_faces_J_per_m2": 1.98, "first_layer_above_highest_ceramic_atom_angstrom": 2.29, "first_layer_to_nearest_ceramic_atom": {"Zn–Si": {"least_angstrom": 2.5, "mean_angstrom": 2.83, "film_atoms": 9, "film_atoms_near_the_least": 5, "near_means_within_angstrom": 0.35}, "Zn–Co": {"least_angstrom": 2.51, "mean_angstrom": 3.21, "film_atoms": 9, "film_atoms_near_the_least": 5, "near_means_within_angstrom": 0.35}}, "in_the_top_angstrom_of_a_cell_of_the_bare_face": "1 Si and 1 Co", "area_angstrom2": 48.8, "film_principal_strains": [-0.0441, -0.0441], "angle_as_laid_between_film_shortest_in_plane_bond_and_face_shortest_repeat_degrees": 0.0, "k_mesh": [4, 4, 1], "crystals": ["CoSi₂ is indexed in Fm-3m, with a = 5.308 Å, as DFT relaxed it. It started from the Crystallography Open Database's entry 1008148, which PET-MAD relaxed first."], "structure_relaxed_by_PET_MAD": {"cell_angstrom": [[3.753, 6.501, 0.0], [-7.506, 0.0, 0.0], [0.0, 0.0, 28.563]], "elements": ["Si", "Si", "Si", "Si", "Co", "Co", "Co", "Co", "Si", "Si", "Si", "Si", "Si", "Si", "Si", "Si", "Co", "Co", "Co", "Co", "Si", "Si", "Si", "Si", "Si", "Si", "Si", "Si", "Co", "Co", "Co", "Co", "Si", "Si", "Si", "Si", "Zn", "Zn", "Zn", "Zn", "Zn", "Zn", "Zn", "Zn", "Zn", "Zn", "Zn", "Zn", "Zn", "Zn", "Zn", "Zn", "Zn", "Zn", "Zn", "Zn", "Zn", "Zn", "Zn", "Zn", "Zn", "Zn", "Zn", "Zn", "Zn", "Zn", "Zn", "Zn", "Zn", "Zn", "Zn", "Zn"], "positions_angstrom": [[0.005, 2.173, 5.5], [1.881, 5.423, 5.5], [-3.748, 2.173, 5.5], [-1.872, 5.423, 5.5], [-1.869, 1.09, 6.154], [0.007, 4.341, 6.154], [-5.623, 1.09, 6.154], [-3.746, 4.341, 6.154], [-3.745, 0.007, 6.939], [-1.869, 3.257, 6.939], [-7.498, 0.007, 6.939], [-5.622, 3.257, 6.939], [-1.876, 1.084, 8.44], [0.0, 4.334, 8.44], [-5.63, 1.084, 8.44], [-3.753, 4.334, 8.44], [-3.753, 0.0, 9.237], [-1.877, 3.25, 9.237], [0.0, 0.0, 9.237], [1.877, 3.25, 9.237], [0.002, 2.17, 10.0], [1.877, 5.417, 10.002], [-3.753, 2.17, 9.979], [-1.875, 5.42, 10.041], [-0.019, 6.476, 11.522], [-1.865, 3.281, 11.522], [3.776, 6.487, 11.544], [1.87, 3.254, 11.504], [0.008, 2.176, 12.308], [1.872, 5.402, 12.313], [-3.757, 2.168, 12.256], [-1.864, 5.41, 12.502], [-1.88, 1.088, 12.864], [0.047, 4.306, 13.019], [-5.635, 1.146, 12.945], [-3.806, 4.307, 12.95], [-2.015, 8.411, 15.953], [3.254, 8.491, 14.744], [-3.5, 6.375, 16.058], [0.333, 8.495, 14.737], [1.796, 5.949, 14.749], [-0.758, 10.564, 15.957], [-0.972, 6.305, 14.865], [4.042, 10.679, 15.95], [1.576, 10.721, 14.86], [4.089, 9.178, 18.245], [1.7, 9.265, 17.052], [2.593, 7.197, 18.344], [-0.694, 9.097, 18.284], [0.353, 6.938, 17.045], [5.381, 11.415, 18.227], [-2.086, 7.023, 18.242], [2.893, 11.362, 18.292], [0.404, 11.34, 18.242], [-2.066, 8.443, 20.693], [2.938, 8.443, 20.693], [-3.318, 6.276, 20.693], [0.436, 8.443, 20.693], [1.687, 6.276, 20.693], [-0.816, 10.61, 20.693], [-0.816, 6.276, 20.693], [4.189, 10.61, 20.693], [1.687, 10.61, 20.693], [4.189, 9.165, 23.063], [1.687, 9.165, 23.063], [2.938, 6.998, 23.063], [-0.815, 9.165, 23.063], [0.436, 6.998, 23.063], [5.44, 11.332, 23.063], [-2.066, 6.998, 23.063], [2.938, 11.332, 23.063], [0.436, 11.332, 23.063]]}, "structure_relaxed_by_DFT": {"cell_angstrom": [[3.753, 6.501, 0.0], [-7.506, 0.0, 0.0], [0.0, 0.0, 28.563]], "elements": ["Si", "Si", "Si", "Si", "Co", "Co", "Co", "Co", "Si", "Si", "Si", "Si", "Si", "Si", "Si", "Si", "Co", "Co", "Co", "Co", "Si", "Si", "Si", "Si", "Si", "Si", "Si", "Si", "Co", "Co", "Co", "Co", "Si", "Si", "Si", "Si", "Zn", "Zn", "Zn", "Zn", "Zn", "Zn", "Zn", "Zn", "Zn", "Zn", "Zn", "Zn", "Zn", "Zn", "Zn", "Zn", "Zn", "Zn", "Zn", "Zn", "Zn", "Zn", "Zn", "Zn", "Zn", "Zn", "Zn", "Zn", "Zn", "Zn", "Zn", "Zn", "Zn", "Zn", "Zn", "Zn"], "positions_angstrom": [[0.005, 2.173, 5.5], [1.881, 5.423, 5.5], [-3.748, 2.173, 5.5], [-1.872, 5.423, 5.5], [-1.869, 1.09, 6.154], [0.007, 4.341, 6.154], [-5.623, 1.09, 6.154], [-3.746, 4.341, 6.154], [-3.745, 0.007, 6.939], [-1.869, 3.257, 6.939], [-7.498, 0.007, 6.939], [-5.622, 3.257, 6.939], [-1.876, 1.084, 8.44], [0.0, 4.334, 8.44], [-5.63, 1.084, 8.44], [-3.753, 4.334, 8.44], [-3.753, 0.0, 9.237], [-1.877, 3.25, 9.237], [0.0, 0.0, 9.237], [1.877, 3.25, 9.237], [0.0, 2.167, 10.016], [1.876, 5.417, 10.02], [-3.758, 2.168, 9.978], [-1.878, 5.419, 10.067], [-0.02, 6.483, 11.506], [-1.866, 3.288, 11.506], [3.777, 6.493, 11.536], [1.868, 3.264, 11.499], [0.01, 2.183, 12.33], [1.874, 5.411, 12.339], [-3.761, 2.177, 12.24], [-1.86, 5.414, 12.544], [-1.893, 1.101, 12.86], [0.042, 4.314, 13.029], [-5.62, 1.145, 12.944], [-3.795, 4.3, 12.952], [-2.035, 8.427, 15.942], [3.215, 8.505, 14.77], [-3.468, 6.357, 16.008], [0.309, 8.509, 14.75], [1.759, 5.994, 14.775], [-0.784, 10.582, 15.931], [-0.971, 6.306, 14.882], [4.043, 10.687, 15.961], [1.586, 10.716, 14.874], [4.119, 9.17, 18.273], [1.737, 9.241, 17.037], [2.674, 7.154, 18.316], [-0.66, 9.077, 18.243], [0.392, 6.916, 17.041], [5.401, 11.402, 18.256], [-2.065, 7.01, 18.213], [2.906, 11.358, 18.272], [0.431, 11.326, 18.216], [-2.075, 8.442, 20.65], [2.929, 8.442, 20.65], [-3.326, 6.275, 20.65], [0.427, 8.442, 20.65], [1.678, 6.275, 20.65], [-0.824, 10.609, 20.65], [-0.824, 6.275, 20.65], [4.18, 10.609, 20.65], [1.678, 10.609, 20.65], [4.18, 9.165, 23.02], [1.678, 9.165, 23.02], [2.929, 6.998, 23.02], [-0.824, 9.165, 23.02], [0.427, 6.998, 23.02], [5.431, 11.331, 23.02], [-2.075, 6.998, 23.02], [2.929, 11.331, 23.02], [0.427, 11.331, 23.02]]}, "work_of_adhesion_is_capped": "The calculated work to part is larger than the metal's own work of cohesion, so the work of adhesion is the latter. The work to part is the interface's, and a margin of under about 0.1 J/m² doesn't settle which would break first.", "notes_on_the_results": {"warnings": ["In every placing that PET-MAD tried, some atom left its layer, so this interface is not abrupt."]}, "run_times": ["search of a film's placings with PET-MAD (72 atoms): 82 s on 16 vCPUs (AMD EPYC).", "r²SCAN+rVV10 relaxation of a slab, 5 runs (36 to 72 atoms): 19 to 210 s each on 16 vCPUs (AMD EPYC)."]}